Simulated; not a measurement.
{"formula": "Mn6Ru6Ga3Ge", "space_group": "R-3m", "property": "altermagnetism and spin splitting", "method": {"name": "r²SCAN", "program": "dft", "known_error": "Its classing of a given order agreed with a second analysis for all 137 antiferromagnets in our tests, so it is as sure as the calculated order and structure."}, "notes": ["The remaining notes are on the crystal's structure and ground state.", "r²SCAN can give a metal moments that are too large, or that the real one lacks, and can choose the wrong order.", "r²SCAN's large moments on Mn made several metals' volumes over 5% too large in our tests."], "values": {"is_altermagnet": false, "largest_spin_moment_within_a_sphere_μB": 3.49}, "structure": {"cell": {"a": 4.235, "c": 41.485}, "sites": [["Mn", "6c", 0, 0, 0.0627], ["Mn", "6c", 0, 0, 0.1247], ["Mn", "6c", 0, 0, 0.3739], ["Ru", "6c", 0, 0, 0.1872], ["Ru", "6c", 0, 0, 0.3116], ["Ru", "6c", 0, 0, 0.4371], ["Ga", "3a", 0, 0, 0], ["Ga", "6c", 0, 0, 0.2488], ["Ge", "3b", 0, 0, 0.5]], "relaxed_in": "r²SCAN", "starting_structure": "a calculated one, made by putting other elements into a structure from the Materials Project or the Crystallography Open Database and relaxing it with the learned potential PET-OMat"}, "ground_state": {"method": "r²SCAN", "program": "dft", "energy_above_hull_meV_per_atom": 0, "magnetic_order": "antiferromagnetic"}, "notes_on_the_results": {"notes": ["In the calculated order, spins are opposed in all of the Mn1–Mn2 pairs at 2.57 Å and in all of the Mn1–Mn3 pairs at 2.61 Å. An element's sites are numbered as they come in the structure. The real crystal's pattern can be another.", "It isn't an altermagnet, since a translation takes one spin's atoms to the other's, which makes the two spins' bands the same at every k-point. None of the orders that were searched is one."]}}